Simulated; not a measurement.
{"formula": "ZrRh4Ga3", "space_group": "R-3m", "property": "relaxed structure and formation energy", "method": {"name": "r²SCAN", "program": "dft", "known_error": "On alloys and other crystals with few anions or none in our tests, it missed measured formation enthalpies by 0.05 eV per atom and volumes by 1.5% on average. Its competing phases and elements may have used any of our builds. Put on one zero, their energies agreed within 0.13 meV per atom in nine of ten, but about one magnetic run in fifty ended in another state."}, "notes": ["A learned potential took the relaxation's first steps, and DFT finished it. No distortion of lower symmetry was looked for, except any that an order of spins or orbitals brings, so the crystal may be unstable against one.", "The hull is built from a list of measured and predicted phases of these elements, in the same method. Most of those were relaxed by a learned potential and then loosely by DFT, which in a few left the potential's cell as it was.", "In our tests the cohesive energies of 22 transition metals missed by 0.4 eV per atom on average, and a compound carries its elements' errors in proportion.", "The states at the Fermi level are averaged over about 0.1 eV.", "A label such as Rh1 counts that element's sites, in the structure's order.", "The formation energy is relative to ω-Zr (lower in r²SCAN than its usual form), fcc Rh and α-Ga.", "Our list of phases has no other structure of this formula, so none was compared."], "values": {"formation_energy_eV_per_atom": -0.815, "energy_above_hull_meV_per_atom": 22, "cohesive_energy_eV_per_atom": 5.31, "band_gap_eV": 0.0, "states_at_fermi_level_per_eV_per_atom": 0.49, "unenhanced_sommerfeld_coefficient_mJ_per_K2_per_mol_of_atoms": 1.16, "density_g_per_cm3": 10.16, "volume_Å3_per_atom": 14.55, "magnetic_order": "none", "dimensions_of_bonding": 3, "is_polar": false, "nearest_neighbours_Å": {"Rh–Ga": 2.5, "Zr–Rh": 2.72}, "neighbours": {"Zr": "8 Rh at 2.72 Å and 6 Ga at 3.06 Å", "Rh1": "7 Ga (1 at 2.61, 3 at 2.64 and 3 at 2.70 Å), 1 Zr at 2.72 Å and 6 Rh (3 at 3.00 and 3 at 3.03 Å)", "Rh2": "5 Ga (1 at 2.50, 3 at 2.61 and 1 at 2.78 Å), 3 Zr at 2.72 Å and 3 Rh at 3.03 Å", "Ga1": "8 Rh (2 at 2.50 and 6 at 2.64 Å) [cube]", "Ga2": "8 Rh (4 at 2.61, 3 at 2.70 and 1 at 2.78 Å) and 3 Zr at 3.06 Å"}, "shortest_distances_of_other_pairs_Å": {"Ga–Ga": 3.09}, "lowest_mixture_of_other_formulas": [{"formula": "RhGa", "space_group": "Pm-3m", "share_of_atoms": 0.5, "formation_energy_eV_per_atom": -0.727, "structure_is_from": "the Materials Project"}, {"formula": "Rh2ZrGa", "space_group": "I4/mmm", "share_of_atoms": 0.5, "formation_energy_eV_per_atom": -0.945, "structure_is_from": "OQMD"}], "energy_above_that_mixture_meV_per_atom": 22}, "structure": {"cell": {"a": 4.357, "c": 21.23}, "sites": [["Zr", "3a", 0, 0, 0], ["Rh", "6c", 0, 0, 0.1282], ["Rh", "6c", 0, 0, 0.3821], ["Ga", "3b", 0, 0, 0.5], ["Ga", "6c", 0, 0, 0.2511]], "relaxed_in": "r²SCAN", "before_relaxation": {"source": "a calculated one from the Alexandria database", "space_group": "R-3m", "cell": {"a": 4.399, "c": 21.454}, "sites": [["Zr", "3a", 0, 0, 0], ["Rh", "6c", 0, 0, 0.1283], ["Rh", "6c", 0, 0, 0.3823], ["Ga", "3b", 0, 0, 0.5], ["Ga", "6c", 0, 0, 0.2516]]}}, "notes_on_the_results": {"notes": ["No lower state came from starting with parallel or opposed spins."]}, "run_times": {"relaxation_and_ground_state": ["The learned potential PET-MAD, first guess at the structure, which DFT may not use (8 atoms): 11 s on 4 vCPUs (AMD EPYC).", "r²SCAN single point, 11 runs: from 7 s (8 atoms, 256 k-points, light settings) to 22 s (16 atoms, 128 k-points, spin-polarised, light settings) on 4 vCPUs (AMD EPYC), summing to 2.4 min.", "r²SCAN relaxation (8 atoms, 392 k-points, 6 steps): 9 s on 16 vCPUs (AMD EPYC).", "r²SCAN single point with band energies (8 atoms, 500 k-points, bands at 213 k-points): 8 s on 16 vCPUs (AMD EPYC).", "Together these used 15 vCPU-minutes."]}}